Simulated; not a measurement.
{"formula": "CsV2Br6", "space_group": "C2/m", "property": "electric field gradients and quadrupole couplings", "method": {"name": "r²SCAN+U+rVV10 (U = 1 eV on V)", "program": "dft", "known_error": "In our tests on 74 crystals, none a known magnet or with a U, 83 quadrupole couplings lay typically 10% from the measured ones, but small ones can be far off, and in four salts with nearly degenerate d orbitals Fe's Mössbauer splittings were mostly 1.6 to 3 times too large."}, "notes": ["The gradients are for atoms at rest. Vzz is the tensor's principal value of largest size. A coupling is the size of eQVzz/h, for the isotope's tabulated quadrupole moment Q (Stone, IAEA, INDC(NDS)-0833, 2021). A site's number counts its element's sites in the structure's order.", "The gradients are those of the magnetic state, whose order, uneven filling of the orbitals or slight distortion can give a site a gradient or an asymmetry that the structure's symmetry forbids. Where it makes a site's atoms differ, the largest is given. An NQR line leaves out the hyperfine field of that order, which would split it.", "The remaining notes are on the crystal's structure and ground state.", "r²SCAN+U+rVV10 can choose the wrong magnetic order, or give one to a crystal that really has none.", "With a U, an order of the d orbitals can distort a crystal far more than it really does."], "caution": "Some of these results are doubtful; see the notes after them.", "structure": {"cell": {"a": 6.662, "b": 11.561, "c": 8.143, "beta": 90.34}, "sites": [["Cs", "2a", 0, 0, 0], ["V", "4h", 0, 0.3329, 0.5], ["Br", "4i", 0.371, 0, 0.316], ["Br", "8j", 0.1815, 0.1815, 0.6807]], "relaxed_in": "r²SCAN+U+rVV10 (U = 1 eV on V)", "starting_structure": "a calculated one from the Alexandria database"}, "values": {"sites": {"Cs": {"Vzz_1e21_V_per_m2": -7.06, "asymmetry": 0.04, "isotope": "133Cs", "quadrupole_coupling_size_MHz": 0.586, "highest_NQR_line_MHz": 0.126}, "V": {"Vzz_1e21_V_per_m2": 3.27, "asymmetry": 0.01, "isotope": "51V", "quadrupole_coupling_size_MHz": 4.12, "highest_NQR_line_MHz": 0.882}, "Br1": {"Vzz_1e21_V_per_m2": -16.5, "asymmetry": 0.31, "Vzz_axis": "at 88° to its shortest bond (to V)", "isotope": "79Br", "quadrupole_coupling_size_MHz": 123, "highest_NQR_line_MHz": 62.4}, "Br2": {"Vzz_1e21_V_per_m2": -15.4, "asymmetry": 0.35, "Vzz_axis": "at 89° to its shortest bond (to V)", "isotope": "79Br", "quadrupole_coupling_size_MHz": 115, "highest_NQR_line_MHz": 58.7}}}, "ground_state": {"method": "r²SCAN+U+rVV10", "program": "dft", "energy_above_hull_meV_per_atom": 59, "magnetic_order": "ferromagnetic", "kind_of_order_is_decided_in_this_method": false}, "notes_on_the_results": {"notes": ["By Löwdin's projections, Br1's p orbital along the axis of Vzz holds 1.92 electrons, and the two across it 1.76 each on average; Br2's p orbital along the axis of Vzz holds 1.91 electrons, and the two across it 1.77 each on average. These counts move charge from anions to cations, so they compare only between sites with like neighbours, and to about 0.03 electron. In our tests an imbalance of under 0.2 electron followed the gradient poorly.", "At Cs and V, a coarser mesh of k-points may change the gradient by up to a quarter, or by 0.04 × 10²¹ V/m² where it is small.", "The remaining notes are on the crystal's structure and ground state.", "The crystal's structure is within 0.1 Å of space group P-31m.", "The crystal's relaxation began in space group P-31m with 9 atoms in the primitive cell, and didn't keep that symmetry.", "The magnetic order is undecided, since the lowest states are too close to rank with confidence.", "The electrons with a U may settle in several states, and this is the lowest that a search found in this cell.", "The crystal comes out as a metal with its U, which suits insulators: a U favours moments, and an order of charges or orbitals that would open a gap can be missed."]}, "run_times": {"this_property": ["r²SCAN+U+rVV10 single point with electric field gradients, 2 runs (9 atoms, spin-polarised): 55 s (1,280 k-points) and 3.4 min (600 k-points) on 16 vCPUs.", "r²SCAN+U+rVV10 single point (9 atoms, 360 k-points, spin-polarised): 26 s on 16 vCPUs (AMD EPYC).", "Together these used 77 vCPU-minutes."]}}